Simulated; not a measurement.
{"formula": "HoCuO3", "space_group": "Pbcm", "property": "electric field gradients and quadrupole couplings", "method": {"name": "r²SCAN", "program": "our DFT code", "known_error": "In our tests on 74 crystals, 83 quadrupole couplings of various elements lay typically 10% from the measured ones, and within 25% four times in five, though small ones can be far off."}, "notes": ["The gradients are for atoms at rest. Vzz is the tensor's principal value of largest size. A coupling is the size of eQVzz/h, for the isotope's tabulated quadrupole moment Q (Stone, IAEA, INDC(NDS)-0833, 2021). A site's number counts its element's sites in the structure's order.", "Any hyperfine field from the 4f moments of Ho is left out.", "The remaining notes are on the crystal's structure and ground state.", "Ho is calculated as trivalent, with its 4f electrons held in the core, so their moment and levels are left out. Its PAW file is pslibrary's, regenerated with an added f projector that was set by agreement with VASP.", "In our tests on oxides and fluorides of Cu or Ag that is beyond divalent, the gap in r²SCAN was typically 45 to 65% narrower than HSE06's, which may itself be too wide."], "caution": "Some of these results are doubtful; see the notes after them.", "values": {"sites": {"Ho": {"Vzz_1e21_V_per_m2": null}, "Cu": {"Vzz_1e21_V_per_m2": -9.27, "asymmetry": 0.05, "Vzz_axis": "at 86° to its shortest bond (to O)", "isotope": "63Cu", "quadrupole_coupling_size_MHz": 49.3, "highest_NQR_line_MHz": 24.7}, "O1": {"Vzz_1e21_V_per_m2": -10.2, "asymmetry": 0.89, "isotope": "17O", "quadrupole_coupling_size_MHz": 6.29, "highest_NQR_line_MHz": 1.69}, "O2": {"Vzz_1e21_V_per_m2": 11.9, "asymmetry": 0.19, "isotope": "17O", "quadrupole_coupling_size_MHz": 7.36, "highest_NQR_line_MHz": 2.19}}}, "structure": {"cell": {"a": 3.723, "b": 12.121, "c": 5.253}, "sites": [["Ho", "4d", 0.2439, 0.0818, 0.25], ["Cu", "4d", 0.4181, 0.8267, 0.25], ["O", "4c", 0.3391, 0.25, 0], ["O", "8e", 0.2453, 0.581, 0.5105]], "relaxed_in": "r²SCAN", "starting_structure": "a calculated one from the Alexandria database"}, "ground_state": {"method": "r²SCAN", "program": "our DFT code", "energy_above_hull_meV_per_atom": 9, "magnetic_order_without_4f_moments": "none"}, "notes_on_the_results": {"notes": ["In 10²¹ V/m², Vzz comes out as −6.98 (asymmetry 0.72) at Ho. That isn't given as a value, since the 4f electrons are frozen as a round shell, which leaves out their own gradient.", "Among the atoms of Cu, Vzz lies along 2 different directions.", "By Löwdin's projections, Cu's d orbitals hold 9.16 electrons, and dxy + dx²−y² − (dxz + dyz)/2 − dz² is −0.66, with z along the axis of Vzz. These counts move charge from anions to cations, so they compare only between sites with like neighbours, and to about 0.03 electron. A positive imbalance makes Vzz more positive, but uneven p orbitals, which aren't counted, often outweigh it.", "Where the asymmetry is near 1, Vzz's sign and axis say little.", "The remaining notes are on the crystal's structure and ground state.", "Learned potentials relaxed some other structures of this formula and put them higher, and DFT didn't calculate them, so one may still be lower."]}, "run_times": {"this_property": ["Our DFT code, r²SCAN single point with electric field gradients (20 atoms, 180 k-points): 30 s on 4 vCPUs (Intel Xeon).", "Our DFT code, r²SCAN single point (20 atoms, 180 k-points): 44 s on 4 vCPUs (Intel Xeon).", "Together these used 4.9 vCPU-minutes."]}}